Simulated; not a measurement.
{"title": "Hydrogen abstraction by a radical, on α-cristobalite SiO₂(101) with 4.9 single silanols per nm²: first Sn(NMe₂)₄ binds at O–H and loses NMe₂ as HNMe₂; and in this step the radical NH₂ takes a hydrogen from the grafted group's NMe₂", "sort": "hydrogen abstraction by a radical", "process": "Steps of this sort occur in a plasma's half-cycle of atomic layer deposition. These molecules and this surface are one of many combinations that were calculated for comparison, and need not be a working process.", "equation": "O–Sn(NMe₂)₃* + NH₂ → O–Sn(NMe₂)₂(NMeCH₂)* + NH₃", "notation": "A star marks what is bound to the surface. The atoms before a grafted atom count the surface's hydrogens that its ligands have taken, and it may be bonded to more. NMe₂ is dimethylamido.", "surface": "α-cristobalite SiO₂(101) with 4.9 single silanols per nm², carrying the product of O–H* + Sn(NMe₂)₄ → O–Sn(NMe₂)₃* + HNMe₂. Its Sn atom is bonded to one O of the face's own", "molecules": ["Sn(NMe₂)₄, tetrakis(dimethylamido)tin (TDMASn)", "NH₂, amino radical"], "series": [{"series": "on α-cristobalite SiO₂(101) with 4.9 single silanols per nm²: first M(NMe₂)₄ binds at O–H and loses NMe₂ as HNMe₂; and in this step the radical NH₂ takes a hydrogen from the grafted group's NMe₂", "what_changes": "the central atom M", "here": "Sn"}, {"series": "on α-cristobalite SiO₂(101) with 4.9 single silanols per nm²: first Sn(NMe₂)₄ binds at O–H and loses NMe₂ as HNMe₂; and in this step the radical R takes a hydrogen from the grafted group's NMe₂", "what_changes": "the radical R", "here": "NH₂"}], "method": {"slab": "The slab was cut from the bulk crystal, with two sheets of tetrahedra. Its lowest layers are held at the bulk's places, and their cut bonds are capped with H. Its top was annealed with the learned potential PET-MAD-S 1.6, and r²SCAN+rVV10 then chose among several forms. The cell has r²SCAN+rVV10's own lattice constants. For this record DFT relaxed all but the 40 held atoms of the slab's 139 (SnSi₃₂C₆H₃₃N₃O₆₄), in a periodic cell of 12.86 by 12.86 Å at 99° (1.63 nm²) that is 27.5 Å high.", "dft": "Plane-wave PAW DFT in our DFT code, with a cutoff of 540 eV (around which the plane waves fade out), the Γ point alone, Gaussian smearing of 0.01 eV and a dipole correction. Each gas is one molecule in a box, at the same cutoff. Structures were converged on r²SCAN+rVV10's own forces, to 0.03 eV/Å unless a doubt says otherwise, by our optimiser, in which a learned potential only chooses the next point. Each energy is then a single point with a search for lower electronic states, magnetic ones included. The values in HSE06-D3(BJ), rev-vdW-DF2, RPBE and ωB97M-V are such single points on r²SCAN+rVV10's structures, and not those methods' own minima or saddles. RPBE has no dispersion term, so can put a state that dispersion binds, as it does a large adsorbed molecule, far too high.", "search": "The radical was set down by rule at the 2 most open sites, and the path was sought in DFT from there, with no wider search. Each saddle has a negative curvature in DFT, and was followed down on both sides. Another path, or another reaction altogether, may exist.", "clusters": "A value “on a cluster” is the slab's in ωB97M-V, plus the named method's less ωB97M-V's on CH11N4OSn, which is cut from each structure around the reacting atoms, with H on its 6 cut bonds. A gas is its own cluster. Those runs are our DFT code's, all-electron and scalar-relativistic, with the functionals in x2c-TZVPPall with added diffuse functions, and with no counterpoise correction. CCSD(T) is on restricted Hartree–Fock orbitals, with a frozen core and frozen natural orbitals, in x2c-TZVPPall, and MP2 adds the step to x2c-QZVPPall with diffuse functions, without extrapolating. Whatever the cluster leaves out, such as most of a molecule's binding by dispersion, stays the hybrid's. As a test of the cut, the change from r²SCAN+rVV10 to ωB97M-V in the reaction energy differs by 0.00 eV between cluster and slab, or 0% of that value.", "zero_point_terms": "They are harmonic, from the vibrations of 8 atoms at and around the reacting bonds, with all the others held. Each is for r²SCAN+rVV10's own states, and needn't suit a method whose value is between others.", "warnings": "The optimiser's points go through the program's interface for dynamics, which can warn of a trajectory's energy whenever the search jumps to an unrelated structure. A real change of electronic state at a given structure shows against its single point, and is then listed as a doubt."}, "known_errors": ["This sort of step hasn't been checked against measurements. Where 17 of our saddles' energies from the gas were set against experiments, mostly for small molecules on silicon and metals, r²SCAN+rVV10 was off by 0.38 eV on average (70% of their mean size), and too low in 16. On the same structures the error was 0.30 eV (55%) in rev-vdW-DF2, 0.28 eV (51%) in RPBE.", "On our structures, mostly of non-metals, VASP's single points repeated 133 of r²SCAN+rVV10's barriers to 0.008 eV on average (1% of their mean size), and 159 reaction energies to 0.012 eV (1%). A finer k-mesh moved such values by under 0.01 eV on average (under 1%), and by 0.17 eV at most.", "Energies are electronic ones, extrapolated to no smearing, with no zero-point, thermal or entropy terms and no spin–orbit coupling. They hold for this slab and coverage, and the slab's size wasn't varied for this case."], "doubts": ["Some of these results are doubtful; see the notes after them."], "reacting_bonds": {"site_and_mechanism": "from a CH₃ bonded to one N", "bonds_to_form": ["N140–H139"], "bonds_to_break": ["C133–H139"]}, "outcome": "One saddle was found on the path. The path's largest rise is from the path's end to the products apart.", "values": [{"quantity": "barrier", "definition": "The energy of the saddle less that of the path's start.", "eV": {"r²SCAN+rVV10": 0.0, "CCSD(T) on a cluster": 0.12, "HSE06-D3(BJ)": 0.02, "rev-vdW-DF2": -0.04, "RPBE": -0.02, "ωB97M-V": 0.1}, "agreement": "The slab's 4 methods with dispersion disagree on the sign, and span 0.14 eV.", "zero_point_term_to_add_eV": {"r²SCAN+rVV10": -0.02}}, {"quantity": "saddle's energy from the gas", "definition": "The energy of the saddle less that of the reactants apart. It's negative where the saddle lies below the gas's level.", "eV": {"CCSD(T) on a cluster": 0.13, "HSE06-D3(BJ)": -0.08, "rev-vdW-DF2": -0.32, "RPBE": -0.11, "ωB97M-V": 0.1}, "zero_point_term_to_add_eV": {"r²SCAN+rVV10": 0.04}}, {"quantity": "reverse barrier", "definition": "The energy of the saddle less that of the path's end.", "eV": {"r²SCAN+rVV10": 1.25, "CCSD(T) on a cluster": 1.4, "HSE06-D3(BJ)": 1.23, "rev-vdW-DF2": 1.1, "RPBE": 0.71, "ωB97M-V": 1.47}, "agreement": "The slab's 4 methods with dispersion span 0.37 eV, or 30% of r²SCAN+rVV10's value.", "zero_point_term_to_add_eV": {"r²SCAN+rVV10": -0.13}}, {"quantity": "largest rise", "definition": "Each method's own largest rise from one state to a later one, between the reactants and the products, among the states that it calculated. In r²SCAN+rVV10 it's from the path's end to the products apart.", "eV": {"r²SCAN+rVV10": 0.6, "CCSD(T) on a cluster": 0.52, "HSE06-D3(BJ)": 0.49, "rev-vdW-DF2": 0.5, "RPBE": 0.0, "ωB97M-V": 0.56}, "agreement": "The slab's 4 methods with dispersion span 0.11 eV, or 18% of r²SCAN+rVV10's value.", "zero_point_term_to_add_eV": {"r²SCAN+rVV10": -0.13}}, {"quantity": "adsorption energy", "definition": "The energy of the path's start less that of the reactants apart. It's negative where the gas binds, before it reacts. That state is only where the aimed path led, and no other place was searched.", "eV": {"CCSD(T) on a cluster": 0.02, "HSE06-D3(BJ)": -0.1, "rev-vdW-DF2": -0.28, "RPBE": -0.09, "ωB97M-V": -0.01}, "zero_point_term_to_add_eV": {"r²SCAN+rVV10": 0.06}}, {"quantity": "reaction energy", "definition": "The energy of the products apart less that of the reactants apart. It's negative where the step releases energy. The surface after was relaxed from this path's end, and may not be in its lowest form.", "eV": {"r²SCAN+rVV10": -0.82, "CCSD(T) on a cluster": -0.74, "HSE06-D3(BJ)": -0.82, "rev-vdW-DF2": -0.93, "RPBE": -0.89, "ωB97M-V": -0.81}, "agreement": "The slab's 4 methods with dispersion agree on the sign, and span 0.12 eV, or 15% of r²SCAN+rVV10's value. RPBE, without dispersion, has the same sign as r²SCAN+rVV10.", "zero_point_term_to_add_eV": {"r²SCAN+rVV10": 0.03}}, {"quantity": "reaction energy before anything leaves", "definition": "The energy of the path's end less that of the reactants apart.", "eV": {"r²SCAN+rVV10": -1.41, "CCSD(T) on a cluster": -1.26, "HSE06-D3(BJ)": -1.31, "rev-vdW-DF2": -1.42, "RPBE": -0.82, "ωB97M-V": -1.37}}, {"quantity": "desorption energy of what leaves", "definition": "The energy of the products apart less that of the path's end. It includes the surface's relaxation afterwards, and no barrier to it was searched for.", "eV": {"r²SCAN+rVV10": 0.6, "CCSD(T) on a cluster": 0.52, "HSE06-D3(BJ)": 0.49, "rev-vdW-DF2": 0.5, "RPBE": -0.07, "ωB97M-V": 0.56}, "agreement": "The slab's 4 methods with dispersion agree on the sign, and span 0.11 eV, or 18% of r²SCAN+rVV10's value. RPBE, without dispersion, has the opposite sign to r²SCAN+rVV10.", "zero_point_term_to_add_eV": {"r²SCAN+rVV10": -0.13}}], "rate_constants": {"about": "log₁₀ of rates in s⁻¹ over one saddle at one site, by harmonic transition-state theory. Each takes its method's energies, and r²SCAN+rVV10's quantum vibrations of the atoms that the zero-point terms cover, with those under 50 cm⁻¹ raised to that. The spread is that of the methods with dispersion. It isn't the whole error, since tunnelling, other paths, anharmonic motion and the other atoms' entropy are left out. None is given where a barrier is too low for the theory, or from a molecule that the method binds by under 3kT. They haven't been checked against measurements, and aren't rates of growth or etching.", "tables": [{"of": "From the gas over the saddle. It's for a free site and an ideal gas at 1 Torr, and holds while adsorbed molecules mostly desorb again. None is given where they would mostly fill the site.", "rates": [{"celsius": 100, "log10_per_second": {"r²SCAN+rVV10": 4.8, "CCSD(T) on a cluster": 0.8, "HSE06-D3(BJ)": 3.6, "rev-vdW-DF2": null, "RPBE": 4.0, "ωB97M-V": 1.3}}, {"celsius": 200, "log10_per_second": {"r²SCAN+rVV10": 4.4, "CCSD(T) on a cluster": 1.3, "HSE06-D3(BJ)": 3.5, "rev-vdW-DF2": null, "RPBE": 3.8, "ωB97M-V": 1.7}}, {"celsius": 300, "log10_per_second": {"r²SCAN+rVV10": 4.2, "CCSD(T) on a cluster": 1.6, "HSE06-D3(BJ)": 3.5, "rev-vdW-DF2": null, "RPBE": 3.7, "ωB97M-V": 2.0}}, {"celsius": 400, "log10_per_second": {"r²SCAN+rVV10": 4.1, "CCSD(T) on a cluster": 1.9, "HSE06-D3(BJ)": 3.5, "rev-vdW-DF2": null, "RPBE": 3.7, "ωB97M-V": 2.2}}]}, {"of": "Backwards from the path's end over the saddle. The molecule can desorb instead, so this doesn't rank gases by how readily they react.", "rates": [{"celsius": 100, "log10_per_second": {"r²SCAN+rVV10": -1.8, "CCSD(T) on a cluster": -3.8, "HSE06-D3(BJ)": -1.6, "rev-vdW-DF2": 0.2, "RPBE": null, "ωB97M-V": -4.8}, "spread_in_decades": 5.0}, {"celsius": 200, "log10_per_second": {"r²SCAN+rVV10": 1.4, "CCSD(T) on a cluster": -0.1, "HSE06-D3(BJ)": 1.6, "rev-vdW-DF2": 3.0, "RPBE": null, "ωB97M-V": -0.9}, "spread_in_decades": 3.9}, {"celsius": 300, "log10_per_second": {"r²SCAN+rVV10": 3.5, "CCSD(T) on a cluster": 2.3, "HSE06-D3(BJ)": 3.7, "rev-vdW-DF2": 4.9, "RPBE": null, "ωB97M-V": 1.6}, "spread_in_decades": 3.3}, {"celsius": 400, "log10_per_second": {"r²SCAN+rVV10": 5.0, "CCSD(T) on a cluster": 3.9, "HSE06-D3(BJ)": 5.2, "rev-vdW-DF2": 6.1, "RPBE": null, "ωB97M-V": 3.4}, "spread_in_decades": 2.7}]}]}, "notes": ["A separate search over sites and conformers found no product of this equation alone that lies more than 0.05 eV below this path's."], "states": {"about": "All of these are r²SCAN+rVV10's, unless a key names another method. An atom's number is its place in the cell, and a bonded neighbour is any atom within about 1.3 times the sum of the covalent radii, which at a saddle can be a mere contact. Energies count from the surface before the step, with any arriving gas far away. An imaginary wavenumber is from DFT's curvature along a direction that the optimiser's model gave, so its size is a lower limit. Stiff vibrations are the harmonic ones above 1300 cm⁻¹, of the atoms around the reacting bonds alone. Atoms' moments are Hirshfeld's. A slab's gap and edges are those of the whole thin slab at its k-points, surface states and underside included, so they aren't the material's own. Where a molecule has no bound empty level, its LUMO is a state of its box. The dipole is the whole cell's, and is positive where its positive end is on top.", "in_order": [{"state": "the surface before the step", "is": "a minimum", "lengths_Å": {"C133–H139": 1.1}, "stiff_vibrations_per_cm": [1450, 1468, 1509, 2920, 2990, 3056], "bonded_neighbours_Å": {"C133": "H137 1.09, H138 1.10, H139 1.10, N132 1.45", "H139": "C133 1.10"}, "bader_charges_e": {"C133": 0.41, "H139": -0.03}, "gap_eV": {"r²SCAN+rVV10": 3.51, "HSE06-D3(BJ)": 4.59}, "band_edges_from_the_vacuum_eV": {"r²SCAN+rVV10": {"highest_filled": -5.1, "lowest_empty": -1.59}, "HSE06-D3(BJ)": {"highest_filled": -5.77, "lowest_empty": -1.18}}, "dipole_e_Å": 0.83}, {"state": "the arriving gas", "is": "a molecule of NH₂", "stiff_vibrations_per_cm": [1533, 3361, 3453], "bonded_neighbours_Å": {"N140": "H141 1.03, H142 1.03"}, "bader_charges_e": {"N140": -0.67}, "moments_muB": {"molecule": 1.0, "N140": 0.9}, "homo_lumo_gap_eV": {"r²SCAN+rVV10": 3.94, "HSE06-D3(BJ)": 5.17}}, {"state": "the path's start", "is": "a minimum", "lengths_Å": {"N140–H139": 1.85, "C133–H139": 1.13}, "bonded_neighbours_Å": {"C133": "H137 1.09, H138 1.10, H139 1.13, N132 1.43", "H139": "C133 1.13", "N140": "H142 1.03, H141 1.03"}, "bader_charges_e": {"C133": 0.38, "H139": 0.07, "N140": -0.78, "sum over the atoms from the gas": -0.12}, "moments_muB": {"cell": 1.0, "N140": 0.72}, "gap_eV": {"r²SCAN+rVV10": 1.78, "HSE06-D3(BJ)": 2.6}, "dipole_e_Å": 0.76}, {"state": "the saddle", "is": "a saddle", "lengths_Å": {"N140–H139": 1.62, "C133–H139": 1.17}, "angles_deg": {"C133–H139–N140": 178}, "imaginary_wavenumber_per_cm": 66, "bonded_neighbours_Å": {"C133": "H137 1.09, H138 1.10, H139 1.17, N132 1.42", "H139": "C133 1.17", "N140": "H142 1.03, H141 1.03"}, "bader_charges_e": {"C133": 0.36, "H139": 0.14, "N140": -0.84}, "moments_muB": {"cell": 1.0, "N140": 0.62, "C133": 0.13, "N132": 0.11}, "gap_eV": {"r²SCAN+rVV10": 1.8, "HSE06-D3(BJ)": 2.68}, "dipole_e_Å": 0.68}, {"state": "the path's end", "is": "a minimum", "energy_eV": -1.41, "lengths_Å": {"N140–H139": 1.02, "C133–H139": 2.3}, "stiff_vibrations_per_cm": [1481, 1622, 1657, 3094, 3202, 3357, 3534, 3591], "bonded_neighbours_Å": {"C133": "H138 1.08, H137 1.08, N132 1.37", "H139": "N140 1.02", "N140": "H141 1.01, H142 1.01, H139 1.02, Sn112 2.50"}, "bader_charges_e": {"C133": 0.34, "H139": 0.41, "N140": -1.13}, "moments_muB": {"cell": 1.0, "C133": 0.51, "N132": 0.24}, "gap_eV": {"r²SCAN+rVV10": 1.91, "HSE06-D3(BJ)": 2.62}, "dipole_e_Å": 1.19, "other_bonds_since_the_reactants": "Sn112–N140 formed"}, {"state": "the surface after the step", "is": "a minimum", "stiff_vibrations_per_cm": [1481, 3124, 3241], "bonded_neighbours_Å": {"C133": "H138 1.08, H137 1.08, N132 1.38"}, "bader_charges_e": {"C133": 0.34}, "moments_muB": {"cell": 1.0, "C133": 0.56, "N132": 0.21}, "gap_eV": {"r²SCAN+rVV10": 1.46, "HSE06-D3(BJ)": 2.38}, "band_edges_from_the_vacuum_eV": {"r²SCAN+rVV10": {"highest_filled": -3.34, "lowest_empty": -1.88}, "HSE06-D3(BJ)": {"highest_filled": -3.86, "lowest_empty": -1.47}}, "dipole_e_Å": 0.62}, {"state": "the leaving gas", "is": "a molecule of NH₃", "lengths_Å": {"N140–H139": 1.01}, "stiff_vibrations_per_cm": [1669, 1671, 3473, 3592, 3594], "bonded_neighbours_Å": {"H139": "N140 1.01", "N140": "H141 1.01, H142 1.01, H139 1.01"}, "bader_charges_e": {"H139": 0.35, "N140": -1.05}, "homo_lumo_gap_eV": {"r²SCAN+rVV10": 6.23, "HSE06-D3(BJ)": 6.76}}]}, "structures": {"about": "Positions in Å of the reacting groups and the atoms that hold them, with the vacuum along +z. The slab is periodic in its plane, so two bonded atoms may be printed a cell apart. The minima and saddles are r²SCAN+rVV10's.", "the path's start": "Sn112 1.66 11.39 15.65; N132 -0.11 10.71 16.36; C133 -0.22 10.27 17.72; H137 0.71 9.83 18.07; H138 -1.02 9.52 17.82; H139 -0.48 11.12 18.42; N140 -1.05 12.49 19.52; H141 -2.01 12.49 19.16; H142 -1.12 11.88 20.34", "the saddle": "Sn112 1.65 11.38 15.66; N132 -0.13 10.68 16.35; C133 -0.23 10.16 17.67; H137 0.68 9.64 17.97; H138 -1.08 9.48 17.76; H139 -0.41 11.01 18.46; N140 -0.67 12.15 19.58; H141 -1.69 12.21 19.44; H142 -0.60 11.52 20.38", "the path's end": "Sn112 1.65 11.31 15.81; N132 -0.28 10.74 16.24; C133 -0.61 9.97 17.33; H137 0.09 9.20 17.63; H138 -1.67 9.79 17.50; H139 0.91 11.14 18.60; N140 1.89 11.20 18.30; H141 2.33 12.00 18.74; H142 2.36 10.37 18.64"}, "notes_on_the_results": {"doubts": ["The radical takes a hydrogen bond from a surface OH neither at the path's start nor at its top saddle. "]}, "run_times": ["search for the lowest product with the learned potential PET-MAD and D3(BJ), 2 runs (142 to 149 atoms): 503 to 1,039 s each on 16 vCPUs (AMD EPYC).", "first guesses at the step's saddles with the learned potential PET-MAD and D3(BJ) (149 atoms): 558 s on 16 vCPUs (AMD EPYC).", "relaxations with a learned potential, and not DFT (139 atoms): 41 s on one shared H100.", "checks of the proposed structures with the learned potential PET-MAD and D3(BJ) (149 atoms): 77 s on 8 vCPUs (Intel Xeon).", "r²SCAN+rVV10 relaxation in our DFT code, with the learned potential PET-MAD choosing the steps, 11 runs (112 to 139 atoms): 32 to 1,340 s each on 16 vCPUs (AMD EPYC, AMD EPYC 9755, Intel Xeon, Intel Xeon Platinum 8259CL).", "r²SCAN+rVV10 single point in our DFT code, with a search for lower electronic states, 14 runs (112 to 142 atoms): 43 to 402 s each on 16 vCPUs (AMD EPYC, Intel Xeon, Intel Xeon Platinum 8488C).", "r²SCAN+rVV10 relaxation of a molecule in our DFT code, with the learned potential PET-MAD choosing the steps (37 atoms): 37 s on 16 vCPUs (AMD EPYC).", "r²SCAN+rVV10 single point of a molecule in our DFT code, with a search for lower electronic states (37 atoms): 30 s on 16 vCPUs (AMD EPYC).", "r²SCAN+rVV10 relaxation of a molecule in our DFT code, with the learned potential PET-MAD choosing the steps, 2 runs (3 to 4 atoms): 37 to 59 s each on 8 vCPUs (AMD EPYC, Intel Xeon).", "r²SCAN+rVV10 single point of a molecule in our DFT code, with a search for lower electronic states, 2 runs (3 to 4 atoms): 21 to 38 s each on 8 vCPUs (AMD EPYC, Intel Xeon).", "r²SCAN+rVV10 search for saddles and their ends in our DFT code, with the learned potential PET-MAD choosing the steps (142 atoms): 4,610 s on 16 vCPUs (Intel Xeon).", "rev-vdW-DF2 single point of a molecule in our DFT code, with a search for lower electronic states, 2 runs (3 to 4 atoms): 11 to 17 s each on 8 vCPUs (AMD EPYC).", "RPBE single point of a molecule in our DFT code, with a search for lower electronic states, 2 runs (3 to 4 atoms): 8 to 17 s each on 8 vCPUs (AMD EPYC).", "HSE06-D3(BJ) single point of a molecule in our DFT code, with a search for lower electronic states, 2 runs (3 to 4 atoms): 12 to 19 s each on 8 vCPUs (AMD EPYC).", "ωB97M-V single point of a molecule in our DFT code, with a search for lower electronic states, 2 runs (3 to 4 atoms): 35 to 40 s each on 8 vCPUs (AMD EPYC).", "rev-vdW-DF2 single point in our DFT code, with a search for lower electronic states (139 atoms): 67 s on 16 vCPUs (Intel Xeon).", "RPBE single point in our DFT code, with a search for lower electronic states (139 atoms): 34 s on 16 vCPUs (AMD EPYC).", "HSE06-D3(BJ) single point in our DFT code, with a search for lower electronic states (139 atoms): 224 s on 16 vCPUs (AMD EPYC).", "ωB97M-V single point in our DFT code, with a search for lower electronic states (139 atoms): 1,067 s on 16 vCPUs (Intel Xeon).", "rev-vdW-DF2 single points on 4 structures in our DFT code, with a search for lower electronic states (142 atoms): 559 s on 16 vCPUs (AMD EPYC).", "RPBE single points on 4 structures in our DFT code, with a search for lower electronic states (142 atoms): 392 s on 16 vCPUs (Intel Xeon Platinum 8488C).", "HSE06-D3(BJ) single points on 4 structures in our DFT code, with a search for lower electronic states (142 atoms): 59 s on one H100.", "ωB97M-V single points on 4 structures in our DFT code, with a search for lower electronic states (142 atoms): 174 s on one H100.", "r²SCAN+rVV10 force constants by finite differences in our DFT code, 5 runs (138 to 142 atoms): 280 to 3,191 s each on 16 vCPUs (AMD EPYC, Intel Xeon).", "r²SCAN+rVV10 force constants by finite differences in our DFT code, 2 runs (3 to 4 atoms): 56 to 85 s each on 8 vCPUs (AMD EPYC).", "single points of a molecule or a capped cluster in HSE06-D3(BJ), ωB97M-V, r²SCAN+rVV10, in a triple-zeta basis, in our DFT code, 7 runs (3 to 18 atoms): 5 to 39 s each on 8 vCPUs (AMD EPYC).", "CCSD(T) of a molecule or a capped cluster in a triple-zeta basis, with MP2 in a quadruple-zeta one, in our DFT code, 5 runs (14 to 18 atoms): 74 to 797 s each on 16 vCPUs (AMD EPYC, Intel Xeon).", "CCSD(T) of a molecule or a capped cluster in a triple-zeta basis, with MP2 in a quadruple-zeta one, in our DFT code, 2 runs (3 to 4 atoms): 5 to 7 s each on 8 vCPUs (AMD EPYC)."]}